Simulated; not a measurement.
{"property": "migration barrier of a dopant or an impurity", "host": "Rh", "host_structure": "fcc", "guest": "Pt", "defect": "Pt on a site of Rh, paired with a vacancy of Rh", "definition": "The highest point of the lowest path that was found on which the guest can travel without end in at least one direction, counted from the defect's lowest form (a form is a relaxed local minimum). As for diffusion in equilibrium, the path needn't pass through that form, though a guest that starts there has to get out of it first. Only paths on which the vacancy stays within 3.9 Å of the guest's site count, so the path has any way that the vacancy needs round the guest as well as their exchange. It leaves out the energy to form the vacancy.", "method": "Plane-wave PAW DFT in our DFT code, on the host's r²SCAN lattice, with the supercell fixed and all atoms free. Forms were relaxed from many starts and joined by climbing-image elastic bands, in r²SCAN at 420 eV, in 108 sites with 2×2×2 k-points. In all it took 7 relaxations and 9 bands in r²SCAN. r²SCAN's barrier is from single points on the deciding structures, at 520 eV with 4×4×4 k-points. It has no spin polarisation. There is no zero-point, thermal, spin–orbit or added dispersion term.", "known_errors": "r²SCAN missed 10 measured activation energies of solutes in Cu and Al by 0.23 eV on average (at worst 0.56 too low). No other host was checked. The search can miss a lower form or path. A second one, with other random starts and twice the effort, moved 3 of 97 barriers by over 0.1 eV. VASP, on the same structures, came within 0.02 eV of 18 r²SCAN barriers of closed-shell defects in hosts with a gap, on average, and 0.11 at worst.", "migration_barrier_eV": {"r2SCAN": 1.89}, "r2SCAN_barrier_is_for_travel": "in all three dimensions", "highest_hop_in_which_the_guest_moves": {"top_over_the_lowest_form_eV": {"r2SCAN": 1.82}, "top_over_its_own_lower_end_in_r2SCAN_as_relaxed_eV": 1.7}, "diffusion_by_thermal_vacancies": {"about": "The activation energy is the formation energy, less the binding (positive if they attract), plus the migration barrier, all in r²SCAN.", "r2SCAN_vacancy_formation_eV": 1.81, "r2SCAN_binding_of_the_lowest_pair_eV": 0.11, "r2SCAN_activation_energy_eV": 3.58}, "directions": {"about": "These are r²SCAN's as relaxed, and those by extent count from form A. Directions and planes are in the conventional cell, and stand for their equivalents, which together may span more dimensions than one path does. All but the lowest had a lighter search, and so are upper bounds.", "r2SCAN_barriers_by_extent_of_travel_eV": {"in all three dimensions": 1.77}}, "path": {"about": "Structures and energies here are r²SCAN's as relaxed, before the final single points, and energies count from form A. A letter stands for all of a form's copies by symmetry, and a hop may be taken either way. Up to five of the lowest forms are listed, with those on the path. Other atoms than those named may lie well off their sites.", "forms": {"A": {"r2SCAN_energy_eV": 0.0, "is": "Pt on a site of Rh, with a site of Rh empty 2.7 Å from its own. Nearest to the guest are 11 Rh at 2.66 to 2.77 Å."}, "B": {"r2SCAN_energy_eV": 0.09, "is": "Pt on a site of Rh, with a site of Rh empty 3.8 Å from its own. Nearest to the guest are 12 Rh at 2.70 to 2.72 Å."}}, "hops": [{"hop": 1, "between": ["A", "B"], "largest_moves": "Rh by 2.6 Å", "r2SCAN_energies_along_it_eV": [0.0, 0.41, 1.42, 1.77, 1.42, 0.49, 0.09], "is_the_highest": true}, {"hop": 2, "between": ["A", "A"], "largest_moves": "Pt by 2.6 Å", "r2SCAN_energies_along_it_eV": [0.0, 0.43, 1.43, 1.7, 1.41, 0.42, 0.0]}], "a_sequence_of_hops_that_repeats": [1, 1, 2], "at_the_highest_saddle": "Nearest to the guest are 12 Rh at 2.66 to 2.90 Å."}, "r2SCAN_as_relaxed_by_sites_in_the_supercell_eV": {"108": 1.77}, "structures": {"about": "The cells are the host's r²SCAN ones. The atoms are those within 4.5 Å of the guest, in Å from it, as r²SCAN relaxed them. The saddle needn't lie beside the lowest form.", "space_group": "Fm-3m (225)", "conventional_cell_ang": [[3.8, 0.0, 0.0], [0.0, 3.8, 0.0], [0.0, 0.0, 3.8]], "supercell_ang": [[0.0, 0.0, 11.4], [11.4, 0.0, 0.0], [0.0, 11.4, 0.0]], "lowest_form": ["Pt 0.00 0.00 0.00", "Rh 1.87 -0.02 1.89", "Rh -0.02 1.87 1.89", "Rh 1.87 -0.02 -1.89", "Rh -0.02 1.87 -1.89", "Rh -1.94 1.87 0.00", "Rh 1.87 -1.94 0.00", "Rh -1.95 -0.05 1.90", "Rh -0.04 -1.95 1.90", "Rh -1.95 -0.05 -1.91", "Rh -0.04 -1.95 -1.91", "Rh -1.96 -1.96 0.00", "Rh -0.02 3.73 0.00", "Rh 3.73 -0.02 0.00", "Rh -0.04 -0.05 3.80", "Rh -0.04 -0.05 -3.80", "Rh -3.85 -0.05 0.00", "Rh -0.04 -3.85 0.00"], "highest_saddle": ["Pt 0.00 0.00 0.00", "Rh 1.86 -0.08 -1.90", "Rh 1.86 -0.08 1.90", "Rh -1.89 1.88 0.00", "Rh -0.10 1.79 2.04", "Rh -0.09 1.79 -2.04", "Rh 1.85 -1.99 0.00", "Rh -1.97 -0.09 -1.91", "Rh -1.97 -0.09 1.91", "Rh -0.06 -2.00 -1.89", "Rh -0.06 -2.00 1.89", "Rh -1.97 -2.00 0.00", "Rh 0.91 2.75 0.00", "Rh 3.71 -0.07 0.00", "Rh -0.06 -0.11 -3.82", "Rh -0.06 -0.11 3.82", "Rh -3.85 -0.09 0.00", "Rh -0.06 -3.91 0.00"]}, "warnings_in_any_run_including_those_set_aside": {"cutoff_below_recommended": "The cutoff of 420 eV is below the recommended 500 eV."}, "run_times": ["a stretch of the search, which is many r²SCAN relaxations and elastic bands, in our DFT code, 2 runs (107 atoms): 863 to 6,536 s each on 16 vCPUs (AMD EPYC).", "r²SCAN single point, at the higher cutoff and on the finer mesh, in our DFT code, 5 runs (107 atoms): 244 to 412 s each on 16 vCPUs (AMD EPYC).", "r²SCAN relaxation and single point of a cell without the pair, in our DFT code, 3 runs (107 to 108 atoms): 448 to 477 s each on 16 vCPUs (AMD EPYC)."]}